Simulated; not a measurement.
{"material": "amorphous Hf₇₇Si₂₃ oxynitride with 29% N", "nominal_atomic_percent": {"Hf": 28.03, "N": 18.44, "O": 45.15, "Si": 8.37}, "how_its_cells_were_made": "The learned potential PET-MAD-S 1.6 cooled 6 melts of about 98 atoms (starting temperature 4400 to 4500 K) at 97 to 99 K/ps, with its pressure corrected to DFT's, to 45% of their starting temperature, and then to 300 K in a few ps. VASP, in r²SCAN+rVV10 without spin, then relaxed each glass's atoms and volume at 0 K. Springs kept the hot anions from pairing. So fast a quench leaves more disorder than a real glass has, and the composition may really crystallise or unmix.", "cells": 6, "density": {"method": "The volume that VASP's r²SCAN+rVV10 gave after the learned potential's quench.", "known_error": "It was 4% from the measured density (root mean square) in 45 oxide glasses and dense films.", "g_per_cm3": 8.34}, "thermal_conductivity": {"method": "Calculated by the harmonic theory of Allen and Feldman, in r²SCAN+rVV10 without spin, by our plane-wave PAW DFT code. That relaxed each cell's atoms again at its volume, to 0.003 eV/Å, and found its force constants by perturbation theory, at 500 eV and Γ. They were interpolated to 4×4×4 wavevectors, with the long-ranged forces of the Born charges. A mode's diffusivity sums its couplings to the others by the heat flux, and we gave that sum's delta function a Gaussian's standard deviation of 1.2 to 1.3 meV, which is four spacings of the lower half of the modes. The modes have Bose–Einstein statistics, and the structure is frozen at every temperature. Anharmonicity, the long free paths of sound waves, any electrons' heat and a film's interfaces are left out.", "known_error": "It usually reads low, and it failed its check on films. For about 55 bulk oxide glasses at room temperature, it gave a median 0.8 of the measured value, and 0.65 to 1.1 for eight in ten. About a quarter of those were measured as diffusivities, which we multiplied by our own heat capacities. For 19 oxide and nitride films the median was 0.8 too, but that range was 0.5 to 1.6, and it predicted the changes between one laboratory's films no better than assuming none. In–Zn and In–Ga–Zn oxides read 0.45 to 0.75, and no oxide of Hf or Zr could be checked. Other temperatures are nearly unchecked, and the cold values can be much lower still, as Si₃N₄'s was at 100 K.", "numerical_tests": "In tests on three to fourteen oxide cells each, other k-points, a higher cutoff or HSE06 moved the value at 300 K by under 2%. Twice the atoms moved Al₂O₃'s by 2%, and SiO₂'s by −1 ± 8%. VASP's force constants, with our own sum, agreed within 3% in two cells.", "at_300_k_w_per_m_k": 0.726, "its_standard_error_over_the_cells": 0.01, "by_cell_at_300_k_w_per_m_k": {"1": 0.767, "2": 0.764, "3": 0.708, "4": 0.728, "5": 0.689, "6": 0.699}, "thermal_diffusivity_at_300_k_mm2_per_s": 0.304, "by_temperature_w_per_m_k": {"100 K": 0.356, "150 K": 0.487, "200 K": 0.591, "250 K": 0.668, "300 K": 0.726, "400 K": 0.801, "500 K": 0.844, "600 K": 0.87}}, "minimum_thermal_conductivity": {"method": "Cahill and Pohl's formula, for comparison, with the speeds of sound from Voigt's averages of VASP's r²SCAN+rVV10 elastic constants. For those a learned potential proposed how the ions follow a strain.", "known_error": "For about 75 oxides and nitrides, the value at 300 K was a median 1.0 times the measured one, and 0.7 to 1.6 for eight in ten. Such cells' Young's moduli average about a fifth under the measured ones, so the speeds are probably a tenth low.", "longitudinal_and_transverse_speeds_km_per_s": [4.82, 2.55], "at_300_k_w_per_m_k": 0.93, "at_high_temperature_w_per_m_k": 1.0}, "thermodynamics": {"method": "Our harmonic sums over the same r²SCAN+rVV10 modes of our DFT code, at constant volume.", "known_error": "They weren't checked against measurements. They leave out anharmonicity, expansion, the glass transition and the configurational entropy.", "heat_capacity_j_per_g_k": {"100 K": 0.119, "150 K": 0.176, "200 K": 0.222, "250 K": 0.258, "300 K": 0.286, "400 K": 0.324, "500 K": 0.347, "600 K": 0.361}, "vibrational_entropy_at_300_k_j_per_k_and_mole_of_atoms": 19.0, "zero_point_energy_mev_per_atom": 76.5}, "vibrations": {"method": "Our sums over the same harmonic r²SCAN+rVV10 modes and Allen–Feldman diffusivities of our DFT code, with the cells pooled. A participation ratio is 1 where all atoms share a mode's energy equally.", "known_error": "They weren't checked against measurements. In four cells of various glasses, VASP's wavenumbers agreed within about 5 cm⁻¹ (root mean square). So small a cell describes the lowest band poorly, and overstates a localised mode's participation ratio.", "columns": ["per cent of the modes", "their mean diffusivity in mm²/s", "per cent of the conductivity at 300 K", "their mean participation ratio at Γ", "per cent of the infrared intensity at Γ, by the Born charges of every cell"], "by_wavenumber_per_cm": {"0 to 100": [9.6, 0.501, 22.0, 0.2, 0.8], "100 to 200": [18.0, 0.324, 25.8, 0.26, 4.0], "200 to 300": [13.2, 0.238, 12.9, 0.32, 12.0], "300 to 400": [12.1, 0.267, 11.8, 0.31, 17.9], "400 to 500": [12.4, 0.285, 11.2, 0.31, 17.2], "500 to 600": [11.4, 0.276, 8.4, 0.3, 15.9], "600 to 700": [7.7, 0.285, 4.8, 0.26, 7.4], "700 to 800": [5.3, 0.184, 1.7, 0.17, 6.1], "800 to 900": [4.1, 0.134, 0.7, 0.1, 6.9], "900 to 1000": [4.1, 0.123, 0.5, 0.09, 7.1], "1000 to 1100": [1.8, 0.112, 0.2, 0.06, 3.8], "1100 to 1200": [0.2, 0.065, 0.0, 0.02, 0.7], "1200 to 1300": [0.1, 0.016, 0.0, 0.01, 0.2]}}, "dielectric_response": {"method": "Perturbation theory in r²SCAN+rVV10 by our DFT code, on a shifted 2×2×2 mesh, with the ions' part from the harmonic modes at Γ. One soft mode can dominate that part in a cell, so these are medians over every cell.", "known_error": "These weren't themselves checked against measurements. In 356 oxide cells both constants were a median 2% above those of a method in VASP, whose static constant erred by about 25% against measured oxides. That one was 1.6 to 1.8 times too high for five of nine films with much La or Zr, and only 0.4 to 0.6 of the four highest measured constants, those of Nb₂O₅, SrTa₂O₆, LaLuO₃ and a bismuth borate.", "electronic_dielectric_constant": 4.74, "static_dielectric_constant": 19.1, "mean_born_charges_e": {"Hf": 4.85, "N": -2.92, "O": -2.47, "Si": 3.5}}, "run_times": ["r²SCAN+rVV10 relaxation, perturbation theory with a field and Allen–Feldman sums in our DFT code, 6 runs (96 to 99 atoms): 646 to 1,060 s each on 16 vCPUs (AMD EPYC)."]}